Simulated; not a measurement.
{"formula": "Ta5Ru6Pd", "space_group": "Immm", "property": "relaxed structure and formation energy", "method": {"name": "r²SCAN", "program": "dft", "known_error": "On alloys and other crystals with few anions or none in our tests, it missed measured formation enthalpies by 0.05 eV per atom and volumes by 1.5% on average. Its competing phases and elements may have used any of our builds. Put on one zero, their energies agreed within 0.13 meV per atom in nine of ten, but about one magnetic run in fifty ended in another state."}, "notes": ["A learned potential took the relaxation's first steps, and DFT finished it. No distortion of lower symmetry was looked for, except any that an order of spins or orbitals brings, so the crystal may be unstable against one.", "The values with spin–orbit coupling rest on a further run, with no atom moved. All the others leave it out.", "The hull is built from a list of measured and predicted phases of these elements, in the same method. Most of those were relaxed by a learned potential and then loosely by DFT, which in a few left the potential's cell as it was.", "In our tests the cohesive energies of 22 transition metals missed by 0.4 eV per atom on average, and a compound carries its elements' errors in proportion.", "The states at the Fermi level are averaged over about 0.1 eV.", "A label such as Ta1 counts that element's sites, in the structure's order.", "The formation energy is relative to bcc Ta, hcp Ru and fcc Pd (ferromagnetic in r²SCAN, unlike the real metal; the moments lower that metal by about 10 meV per Pd atom).", "Our list of phases has no other structure of this formula, so none was compared."], "structure": {"cell": {"a": 4.318, "b": 6.704, "c": 12.855}, "sites": [["Ta", "2a", 0, 0, 0], ["Ta", "4i", 0, 0, 0.3545], ["Ta", "4j", 0.5, 0, 0.177], ["Ru", "4h", 0, 0.2775, 0.5], ["Ru", "8l", 0, 0.2322, 0.1702], ["Pd", "2d", 0.5, 0, 0.5]], "relaxed_in": "r²SCAN", "before_relaxation": {"source": "a guess, made by putting other elements into a known structure and scaling its cell", "space_group": "Immm", "cell": {"a": 4.309, "b": 6.889, "c": 12.833}, "sites": [["Ta", "2a", 0, 0, 0], ["Ta", "4i", 0, 0, 0.3569], ["Ta", "4j", 0.5, 0, 0.1801], ["Ru", "4h", 0, 0.281, 0.5], ["Ru", "8l", 0, 0.231, 0.1696], ["Pd", "2d", 0.5, 0, 0.5]]}}, "values": {"formation_energy_eV_per_atom": -0.393, "energy_above_hull_meV_per_atom": 30, "cohesive_energy_eV_per_atom": 7.2, "band_gap_eV": 0.0, "states_at_fermi_level_per_eV_per_atom": 0.48, "unenhanced_sommerfeld_coefficient_mJ_per_K2_per_mol_of_atoms": 1.14, "density_g_per_cm3": 14.43, "volume_Å3_per_atom": 15.51, "magnetic_order": "none", "formation_energy_with_spin_orbit_eV_per_atom": -0.401, "band_gap_with_spin_orbit_eV": 0.0, "states_at_fermi_level_with_spin_orbit_per_eV_per_atom": 0.46, "dimensions_of_bonding": 3, "is_polar": false, "nearest_neighbours_Å": {"Ta–Ru": 2.62, "Ru–Pd": 2.83}, "neighbours": {"Ta1": "8 Ru (4 at 2.62 and 4 at 2.68 Å), 4 Ta at 3.14 Å and 2 Pd at 3.35 Å", "Ta2": "8 Ru (2 at 2.64, 4 at 2.83 and 2 at 2.84 Å), 2 Pd at 2.86 Å and 4 Ta (2 at 3.14 and 2 at 3.38 Å)", "Ta3": "8 Ru (6 at 2.66 and 2 at 2.72 Å) and 6 Ta (4 at 3.14 and 2 at 3.38 Å)", "Ru1": "6 Ta (2 at 2.62, 2 at 2.64 and 2 at 2.72 Å), 2 Pd at 2.85 Å and 5 Ru (1 at 2.98 and 4 at 3.07 Å)", "Ru2": "7 Ta at 2.66 to 2.84 Å, 1 Pd at 2.83 Å and 5 Ru (2 at 2.99, 2 at 3.07 and 1 at 3.11 Å)", "Pd": "8 Ru (4 at 2.83 and 4 at 2.85 Å) and 6 Ta (4 at 2.86 and 2 at 3.35 Å)"}, "lowest_mixture_of_other_formulas": [{"formula": "Ta3Ru5", "space_group": "Pbam", "share_of_atoms": 0.444, "formation_energy_eV_per_atom": -0.401, "structure_is_by_analogy": true}, {"formula": "TaRu", "space_group": "P2/m", "share_of_atoms": 0.444, "formation_energy_eV_per_atom": -0.429, "structure_is_from": "our own calculations"}, {"formula": "TaPd3", "space_group": "I4/mmm", "share_of_atoms": 0.111, "formation_energy_eV_per_atom": -0.481, "structure_is_from": "the Materials Project"}], "energy_above_that_mixture_meV_per_atom": 30}, "notes_on_the_results": {"notes": ["No lower state came from starting with parallel or opposed spins."]}, "run_times": {"relaxation_and_ground_state": ["The learned potential PET-MAD, first guess at the structure, which DFT may not use (12 atoms): 16 s on 4 vCPUs (AMD EPYC).", "r²SCAN single point, 8 runs (12 atoms): from 16 s (192 k-points, light settings) to 40 s (192 k-points, spin-polarised, light settings) on 4 vCPUs (AMD EPYC), summing to 3.9 min.", "r²SCAN single point, 3 runs (spin-polarised, light settings): from 11 s (12 atoms, 192 k-points) to 32 s (24 atoms, 96 k-points) on 16 vCPUs (AMD EPYC), summing to 64 s.", "r²SCAN relaxation (12 atoms, 192 k-points, 6 steps): 12 s on 16 vCPUs (AMD EPYC).", "r²SCAN single point with band energies (12 atoms, 243 k-points, bands at 193 k-points): 15 s on 16 vCPUs (AMD EPYC).", "r²SCAN single point with density of states (12 atoms, 135 k-points, 1,080-point k-mesh for the density of states): 13 s on 16 vCPUs (AMD EPYC).", "r²SCAN+SOC single point with density of states (12 atoms, 135 k-points, 1,080-point k-mesh for the density of states): 39 s on 16 vCPUs (AMD EPYC).", "Together these used 55 vCPU-minutes."]}}